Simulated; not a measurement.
{"formula": "V6SiSb", "space_group": "Pm-3", "property": "electric field gradients and quadrupole couplings", "method": {"name": "r²SCAN", "program": "dft", "known_error": "In our tests on 74 crystals, 83 quadrupole couplings of various elements lay typically 10% from the measured ones, and within 25% four times in five, though small ones can be far off."}, "notes": ["The gradients are for atoms at rest. Vzz is the tensor's principal value of largest size. A coupling is the size of eQVzz/h, for the isotope's tabulated quadrupole moment Q (Stone, IAEA, INDC(NDS)-0833, 2021).", "Spin–orbit coupling is left out, which can move the gradients at and beside Sb. In our tests it moved some heavy elements' by next to nothing, and Bi's in Bi₂Se₃ by over half."], "structure": {"cell": {"a": 4.799}, "sites": [["V", "6f", 0.2365, 0, 0.5], ["Si", "1a", 0, 0, 0], ["Sb", "1b", 0.5, 0.5, 0.5]], "relaxed_in": "r²SCAN", "starting_structure": "a calculated one, made by putting other elements into a structure from the Materials Project or the Crystallography Open Database and relaxing it with the learned potential PET-OMat"}, "values": {"sites": {"V": {"Vzz_1e21_V_per_m2": -1.72, "asymmetry": 0.71, "Vzz_axis": "along ⟨100⟩", "isotope": "51V", "quadrupole_coupling_size_MHz": 2.16, "highest_NQR_line_MHz": 0.438}, "Si": {"Vzz_1e21_V_per_m2": 0.0}, "Sb": {"Vzz_1e21_V_per_m2": 0.0}}}, "ground_state": {"method": "r²SCAN", "program": "dft", "energy_above_hull_meV_per_atom": 25, "magnetic_order": "none"}, "notes_on_the_results": {"notes": ["By Löwdin's projections, V's d orbitals hold 4.09 electrons, and dxy + dx²−y² − (dxz + dyz)/2 − dz² is +0.04, with z along the axis of Vzz. These counts move charge from anions to cations, so they compare only between sites with like neighbours, and to about 0.03 electron. A positive imbalance makes Vzz more positive, but uneven p orbitals, which aren't counted, often outweigh it."]}, "run_times": {"this_property": ["r²SCAN single point with electric field gradients (8 atoms, 3,456 k-points): 8 s on 16 vCPUs (AMD EPYC).", "r²SCAN single point with electric field gradients (8 atoms, 13×13×13 k-mesh): 17 s on 4 vCPUs (AMD EPYC).", "r²SCAN single point (8 atoms, 864 k-points): 14 s on 4 vCPUs (AMD EPYC).", "Together these used 4.2 vCPU-minutes."]}}